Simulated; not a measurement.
{"formula": "Sr2LaFe3O9", "space_group": "P-3m1", "property": "altermagnetism and spin splitting", "method": {"name": "r²SCAN+U (U = 2.5 eV on Fe)", "program": "dft", "known_error": "Its classing of a given order agreed with a second analysis for all 137 antiferromagnets in our tests, so it is as sure as the calculated order and structure."}, "notes": ["These values belong to the calculated collinear order, which may well not be the real one, and another order would have others.", "The remaining notes are on the crystal's structure and ground state.", "In our tests on oxides, the gap in r²SCAN with a U missed measured ones by 0.5 eV on average, and was about as often too wide as too narrow.", "r²SCAN+U can choose the wrong magnetic order, or give one to a crystal that really has none."], "caution": "Some of these results are doubtful; see the notes after them.", "values": {"is_altermagnet": false, "largest_spin_moment_within_a_sphere_μB": 3.71}, "measured": ["Measured on Sr2La(FeO3)3 (P-3c1): ordered moment 3.28 μB (for Fe, 5 K, neutron powder diffraction).", "Measured on Sr2La(FeO3)3 (P-3c1): ordered moment 2.53 μB (for Fe, 5 K, neutron powder diffraction)."], "structure": {"cell": {"a": 5.478, "c": 6.712}, "sites": [["Sr", "2d", "1/3", "2/3", 0.3353], ["La", "1a", 0, 0, 0], ["Fe", "1b", 0, 0, 0.5], ["Fe", "2d", "1/3", "2/3", 0.8296], ["O", "3e", 0.5, 0, 0], ["O", "6i", 0.1655, 0.8345, 0.675]], "relaxed_in": "r²SCAN+U (U = 2.5 eV on Fe)", "starting_structure": "a calculated one from the Materials Project"}, "ground_state": {"method": "r²SCAN+U", "program": "dft", "energy_above_hull_meV_per_atom": 2, "magnetic_order": "antiferromagnetic", "kind_of_order_is_decided_in_this_method": false}, "notes_on_the_results": {"notes": ["In the calculated order, spins are opposed in half of the Fe1–Fe2 pairs at 3.86 Å and in none of the Fe2–Fe2 pairs at 3.90 Å. An element's sites are numbered as they come in the structure. The real crystal's pattern can be another.", "It isn't an altermagnet, since a translation takes one spin's atoms to the other's, which makes the two spins' bands the same at every k-point. It isn't ranked against other sorts of order, since a lower state was reached in which they weren't tried.", "The remaining notes are on the crystal's structure and ground state.", "The magnetic order is undecided, since a last start reached a state below the one that is given, and no other orders were tried there.", "Relaxed from bonds that are long and short in turn from ion to ion, which the starting structure's symmetry forbids, the crystal reaches a state with opposed spins that lies 15.6 meV per Fe below the state that is given, with a gap of about 0.3 eV. That shifts atoms by up to 0.21 Å, and the gain includes any tilts or other moves that come with it. So it would distort, and the values are the undistorted crystal's.", "In its magnetic order, a distortion shifts atoms by up to 0.04 Å, which is averaged out in the structure that is given."]}}